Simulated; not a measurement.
{"formula": "TlZnBr3", "space_group": "P1", "property": "electric field gradients and quadrupole couplings", "method": {"name": "r²SCAN+rVV10", "program": "dft", "known_error": "In our tests on 74 crystals, 83 quadrupole couplings of various elements lay typically 10% from the measured ones, and within 25% four times in five, though small ones can be far off."}, "notes": ["The gradients are for atoms at rest. Vzz is the tensor's principal value of largest size. A coupling is the size of eQVzz/h, for the isotope's tabulated quadrupole moment Q (Stone, IAEA, INDC(NDS)-0833, 2021). A site's number counts its element's sites in the structure's order.", "Spin–orbit coupling is left out, which can move the gradients at and beside Tl. In our tests it moved some heavy elements' by next to nothing, and Bi's in Bi₂Se₃ by over half.", "We haven't compared a gradient at Tl1 and Tl2 with measurement, so the known error doesn't cover it.", "The remaining notes are on the crystal's structure and ground state.", "Without spin–orbit coupling, the gap in r²SCAN+rVV10 of a halide of Tl or Pb is typically about 10% too narrow.", "With spin–orbit coupling a gap in r²SCAN+rVV10 is usually too narrow, so it needn't be nearer the real one than the gap without."], "caution": "Some of these results are doubtful; see the notes after them.", "values": {"sites": {"Tl1": {"Vzz_1e21_V_per_m2": -6.25, "asymmetry": 0.91}, "Tl2": {"Vzz_1e21_V_per_m2": 7.96, "asymmetry": 0.93}, "Zn1": {"Vzz_1e21_V_per_m2": -3.0, "asymmetry": 0.98, "isotope": "67Zn", "quadrupole_coupling_size_MHz": 8.85, "highest_NQR_line_MHz": 2.35}, "Zn2": {"Vzz_1e21_V_per_m2": -2.94, "asymmetry": 0.92, "isotope": "67Zn", "quadrupole_coupling_size_MHz": 8.67, "highest_NQR_line_MHz": 2.32}, "Br1": {"Vzz_1e21_V_per_m2": -20.7, "asymmetry": 0.87, "Vzz_axis": "at 87° to its shortest bond (to Zn)", "isotope": "79Br", "quadrupole_coupling_size_MHz": 154, "highest_NQR_line_MHz": 86.4}, "Br2": {"Vzz_1e21_V_per_m2": 24.2, "asymmetry": 0.08, "Vzz_axis": "towards a neighbouring Zn", "isotope": "79Br", "quadrupole_coupling_size_MHz": 181, "highest_NQR_line_MHz": 90.4}, "Br3": {"Vzz_1e21_V_per_m2": 18.6, "asymmetry": 0.09, "Vzz_axis": "towards a neighbouring Zn", "isotope": "79Br", "quadrupole_coupling_size_MHz": 139, "highest_NQR_line_MHz": 69.4}, "Br4": {"Vzz_1e21_V_per_m2": 23.7, "asymmetry": 0.5, "Vzz_axis": "towards a neighbouring Zn", "isotope": "79Br", "quadrupole_coupling_size_MHz": 177, "highest_NQR_line_MHz": 92.0}, "Br5": {"Vzz_1e21_V_per_m2": -21.2, "asymmetry": 0.82, "Vzz_axis": "at 86° to its shortest bond (to Zn)", "isotope": "79Br", "quadrupole_coupling_size_MHz": 158, "highest_NQR_line_MHz": 87.7}, "Br6": {"Vzz_1e21_V_per_m2": 17.9, "asymmetry": 0.06, "Vzz_axis": "towards a neighbouring Zn", "isotope": "79Br", "quadrupole_coupling_size_MHz": 134, "highest_NQR_line_MHz": 66.9}}}, "structure": {"cell": {"a": 6.642, "b": 6.291, "c": 8.813, "alpha": 57.31, "beta": 87.46, "gamma": 86.52}, "sites": [["Tl", "1a", 0, 0, 0], ["Tl", "1a", 0.5133, 0.4342, 0.432], ["Zn", "1a", 0.4499, 0.5025, 0.8715], ["Zn", "1a", 0.955, 0.7361, 0.5703], ["Br", "1a", 0.3008, 0.8392, 0.5853], ["Br", "1a", 0.2565, 0.4487, 0.1191], ["Br", "1a", 0.4865, 0.1151, 0.8822], ["Br", "1a", 0.7674, 1.053, 0.3228], ["Br", "1a", 0.7956, 0.632, 0.8569], ["Br", "1a", 0.9965, 0.3688, 0.5544]], "relaxed_in": "r²SCAN+rVV10", "starting_structure": "a calculated one from the Open Quantum Materials Database"}, "ground_state": {"method": "r²SCAN+rVV10", "program": "dft", "energy_above_hull_meV_per_atom": 15, "magnetic_order": "none"}, "notes_on_the_results": {"notes": ["By Löwdin's projections, Br2's p orbital along the axis of Vzz holds 1.74 electrons, and the two across it 1.89 each on average; Br4's p orbital along the axis of Vzz holds 1.75 electrons, and the two across it 1.88 each on average; Br5's p orbital along the axis of Vzz holds 1.92 electrons, and the two across it 1.81 each on average. These counts move charge from anions to cations, so they compare only between sites with like neighbours, and to about 0.03 electron. In our tests an imbalance of under 0.2 electron followed the gradient poorly.", "Where the asymmetry is near 1, Vzz's sign and axis say little.", "The remaining notes are on the crystal's structure and ground state.", "The crystal's relaxation moved far from the starting structure."]}, "run_times": {"this_property": ["r²SCAN+rVV10 single point with electric field gradients (10 atoms, 120 k-points): 20 s on 16 vCPUs (Intel Xeon).", "r²SCAN+rVV10 single point (10 atoms, 120 k-points): 35 s on 16 vCPUs (Intel Xeon).", "Together these used 15 vCPU-minutes."]}}